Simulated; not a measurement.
{"material": "amorphous Hf₂Ta₂O₉ on monolayer MoS₂", "family": "amorphous insulators on monolayer channels", "design": {"channel": "MoS2", "host": "Ta", "guest": "Hf", "share": 0.5, "nitrogen": 0}, "what": "one periodic stack of amorphous Hf₂Ta₂O₉ and monolayer MoS₂, with two interfaces", "formula": "Hf16Mo12Ta16H8O76S24", "method": "A stack is periodic, with one perfect trigonal prismatic sheet of 12 formula units between the two faces of a film of the insulator. The film was melted and quenched alone by the learned potential PET-MAD, with every mass set to 25 u, and four hydrogens on each face, which extra anions balance (two H₂O in an oxide). Restraints kept it within 21 Å, the anions apart, and each hydrogen on an anion near its face. That potential, with D3's dispersion, laid the sheet on the film and set the stack's height. Then r²SCAN+rVV10 relaxed its atoms for up to about eight steps at Γ, and r²SCAN at one other k-point lined up the sheet and the film's middle by the potentials at their atoms. The insulator's edges are medians over 6 cells of the glass alone, which PET-MAD quenched and r²SCAN relaxed. They are from PBE0 with 1/ε∞ of exact exchange, in one snapshot of PET-MAD's zero-point and 300 K vibrations. The sheet is cut from the 2H crystal, as r²SCAN+rVV10 relaxes that. Its edges are the free sheet's in HSE06, each moved as spin–orbit coupling moves r²SCAN's. The code is our DFT code, but for the crystal, the spin–orbit shifts and the glass's ε∞, which are VASP's.", "check_against_measurements": {"summary": "This method failed its check, against 20 barriers for holes by photoemission on MoS₂ and WS₂ of one or more layers. A change of insulator was 1.31 eV off (root mean square), where 0.5 was allowed and predicting no change gives 1.28. The values were 1.0 eV off, and the worst, one each of TiO₂ and ZnO, 2.5 eV. Three changes of channel on silica were 0.95 eV off, against 0.57. Six conduction edges by internal photoemission were from 0.4 eV too low to 1.4 eV too high. These figures are from before hydrogen was tethered to the anions in the melt. The channel's gap, which the barrier for electrons subtracts, is unchecked, as are the density, the permittivity and the bonds.", "properties": {}}, "caveats": ["The barriers rest on the dipoles of the film's faces, which the potential and the assumed amount of hydrogen set, and the standard errors leave that out. The potential feels no long-range field, and nothing keeps a film unpolarised. So a stack's barriers are for the film's middle, between faces whose own can differ by 2 eV. An insulator that is grown on a sheet may meet it quite differently, and its screening of the sheet's gap isn't included.", "A stack has a gap if r²SCAN gives it over 0.3 eV at its one k-point. The others are averaged in, and the mean is unsound if they are the majority.", "By our own rule, a cell is partly crystallised if its cations' strongest Bragg peak is over half a perfect crystal's. Glassy ones have 0.15 to 0.4 of it, and some lie between.", "The hybrid's gaps of these glasses can miss those of real films by about 2 eV either way. Silica's is 9.9 eV against a measured 8.9 (Afanas'ev and Stesmans, 2000).", "The quick quench leaves defects in some films, such as molecules of water, or silicon with under four anions."], "against_photoemission": "This very pair wasn't compared. In the check's Hf₀.₆₄Al₀.₃₆O₁.₈₂ on multilayer MoS₂, the barrier for holes is 0.34 eV below one group's measured value. In the check's HfO₂ on multilayer MoS₂, the barrier for holes is 0.19 eV above the median of 2 series of measurements (whose values span 0.2 eV). This design may miss by another amount.", "this_stack": {"electron_barrier_ev": 1.487, "hole_barrier_ev": 2.304, "r2scan_gap_at_one_k_point_ev": 2.129}, "mean_of_all_stacks": {"electron_barrier_ev": 1.535, "hole_barrier_ev": 2.255, "percent_with_a_gap": 100.0}, "partly_crystallised": false, "strongest_bragg_peak_of_the_cations": 0.305, "closest_pair_across_without_hydrogen": {"atoms": "S–O", "angstrom": 3.15}, "hydrogens_on_no_anion": 0, "oxygens_with_two_or_more_hydrogens": 2, "quench_ps": 14.1, "structure_from_learned_potential": {"lattice_angstrom": [[11.0, 0.0, 0.0], [-5.5, 9.526, 0.0], [0.0, 0.0, 23.286]], "sites_fractional": [["Mo", 0.1395, 0.659, 0.0655], ["S", 0.806, 0.3254, 0.9995], ["S", 0.8065, 0.3267, 0.133], ["Mo", 0.3044, 0.9914, 0.0655], ["S", 0.9729, 0.6602, 0.9992], ["S", 0.9737, 0.66, 0.1326], ["Mo", 0.1395, 0.1593, 0.0657], ["S", 0.8061, 0.8263, 0.9996], ["S", 0.8067, 0.8262, 0.1331], ["Mo", 0.3052, 0.4918, 0.0655], ["S", 0.9723, 0.1591, 0.9992], ["S", 0.9734, 0.1601, 0.1327], ["Mo", 0.4708, 0.8248, 0.066], ["S", 0.1388, 0.4919, 0.9989], ["S", 0.1397, 0.4932, 0.1324], ["Mo", 0.4715, 0.3264, 0.0661], ["S", 0.139, 0.993, 0.9989], ["S", 0.14, 0.9935, 0.1325], ["Mo", 0.6397, 0.6597, 0.0664], ["S", 0.3057, 0.3256, 0.9987], ["S", 0.3044, 0.3263, 0.1325], ["Mo", 0.8057, 0.9925, 0.0664], ["S", 0.4733, 0.6592, 0.9992], ["S", 0.4717, 0.6582, 0.1327], ["Mo", 0.6392, 0.1593, 0.0664], ["S", 0.3055, 0.8257, 0.9986], ["S", 0.3044, 0.8254, 0.1326], ["Mo", 0.8061, 0.4931, 0.0661], ["S", 0.4726, 0.1597, 0.9993], ["S", 0.4712, 0.1581, 0.1319], ["Mo", 0.9735, 0.8269, 0.066], ["S", 0.6386, 0.4935, 0.9997], ["S", 0.6398, 0.4936, 0.1329], ["Mo", 0.973, 0.3261, 0.066], ["S", 0.6381, 0.9929, 0.0006], ["S", 0.6371, 0.9913, 0.1327], ["O", 0.8044, 0.5446, 0.4548], ["O", 0.542, 0.2548, 0.6752], ["Ta", 0.3718, 0.5665, 0.4841], ["O", 0.75, 0.0765, 0.2555], ["Ta", 0.3127, 0.9385, 0.3294], ["O", 0.5566, 0.901, 0.341], ["O", 0.3746, 0.1784, 0.7783], ["Ta", 0.1075, 0.1514, 0.6739], ["Hf", 0.8225, 0.9289, 0.485], ["Hf", 0.1678, 0.1231, 0.3937], ["O", 0.2556, 0.6391, 0.7557], ["O", 0.764, 0.5141, 0.5916], ["O", 0.9051, 0.3822, 0.4491], ["O", 0.7161, 0.1065, 0.6488], ["O", 0.545, 0.8131, 0.6545], ["Hf", 0.1182, 0.4862, 0.5884], ["O", 0.6976, 0.975, 0.8841], ["O", 0.2444, 0.4275, 0.5373], ["O", 0.3477, 0.5991, 0.3421], ["O", 0.0185, 0.4889, 0.3487], ["Hf", 0.8101, 0.4326, 0.3771], ["O", 0.6426, 0.4764, 0.7741], ["O", 0.7234, 0.8341, 0.2894], ["O", 0.6916, 0.9474, 0.5463], ["O", 0.9005, 0.0353, 0.6594], ["O", 0.0957, 0.301, 0.74], ["Hf", 0.4906, 0.8337, 0.5762], ["Hf", 0.568, 0.7224, 0.3576], ["O", 0.1752, 0.8851, 0.5353], ["Ta", 0.8039, 0.4808, 0.8063], ["O", 0.1423, 0.0335, 0.6291], ["O", 0.8809, 0.7793, 0.5127], ["O", 0.9216, 0.1616, 0.4983], ["O", 0.3053, 0.5354, 0.6424], ["O", 0.4968, 0.7473, 0.4389], ["Ta", 0.2494, 0.4864, 0.7197], ["O", 0.217, 0.5882, 0.447], ["O", 0.9983, 0.5305, 0.7992], ["Hf", 0.6284, 0.1223, 0.3035], ["O", 0.7191, 0.0073, 0.767], ["O", 0.7667, 0.7579, 0.7014], ["O", 0.3457, 0.8034, 0.842], ["Hf", 0.417, 0.4535, 0.6008], ["O", 0.9064, 0.2225, 0.8474], ["Hf", 0.7189, 0.9062, 0.6968], ["O", 0.3341, 0.2725, 0.3475], ["O", 0.4823, 0.0761, 0.3765], ["Ta", 0.7718, 0.6047, 0.6621], ["O", 0.3928, 0.4826, 0.756], ["O", 0.7364, 0.2879, 0.7943], ["O", 0.8657, 0.6347, 0.3524], ["Ta", 0.2021, 0.626, 0.3625], ["O", 0.1758, 0.9855, 0.3376], ["O", 0.0736, 0.0601, 0.7497], ["O", 0.5989, 0.374, 0.3921], ["O", 0.16, 0.8568, 0.752], ["Hf", 0.4699, 0.3505, 0.733], ["O", 0.0717, 0.7441, 0.4368], ["O", 0.7288, 0.7592, 0.4166], ["Ta", 0.7078, 0.1101, 0.8281], ["O", 0.957, 0.0097, 0.5558], ["O", 0.8624, 0.5491, 0.7144], ["O", 0.9035, 0.3375, 0.5725], ["O", 0.2886, 0.6808, 0.5532], ["O", 0.5684, 0.511, 0.6602], ["Hf", 0.4826, 0.3022, 0.4685], ["O", 0.2156, 0.7522, 0.3012], ["O", 0.0692, 0.2714, 0.6216], ["Ta", 0.0246, 0.8838, 0.5725], ["Ta", 0.2063, 0.7548, 0.4926], ["O", 0.4332, 0.9717, 0.6088], ["Ta", 0.5127, 0.3737, 0.3164], ["O", 0.4651, 0.9906, 0.7346], ["O", 0.2945, 0.1417, 0.4546], ["Hf", 0.3565, 0.001, 0.8044], ["O", 0.3021, 0.3008, 0.6694], ["O", 0.9839, 0.9527, 0.4267], ["O", 0.1827, 0.9474, 0.856], ["O", 0.5681, 0.5617, 0.315], ["Ta", 0.0354, 0.8947, 0.8066], ["O", 0.6381, 0.2732, 0.4979], ["O", 0.4152, 0.9003, 0.4994], ["Ta", 0.5399, 0.0877, 0.6674], ["Hf", 0.0792, 0.6495, 0.733], ["O", 0.4565, 0.3199, 0.2394], ["Hf", 0.872, 0.1407, 0.5873], ["O", 0.4318, 0.034, 0.2679], ["O", 0.9539, 0.9927, 0.8446], ["O", 0.9043, 0.7087, 0.8129], ["O", 0.9532, 0.7543, 0.6315], ["O", 0.1902, 0.2783, 0.8572], ["O", 0.0618, 0.2334, 0.3908], ["O", 0.7782, 0.2235, 0.3651], ["O", 0.7755, 0.4732, 0.8863], ["O", 0.4305, 0.4627, 0.4453], ["Hf", 0.5262, 0.9484, 0.4262], ["O", 0.5025, 0.641, 0.549], ["Ta", 0.902, 0.2185, 0.424], ["O", 0.4535, 0.3453, 0.5473], ["Ta", 0.0427, 0.1862, 0.8152], ["O", 0.3069, 0.8237, 0.4009], ["Ta", 0.8925, 0.7298, 0.4215], ["Hf", 0.8187, 0.4358, 0.5259], ["O", 0.7392, 0.0202, 0.4292], ["O", 0.044, 0.5938, 0.5342], ["O", 0.5292, 0.0734, 0.8527], ["O", 0.0877, 0.5387, 0.6666], ["O", 0.67, 0.3259, 0.2992], ["H", 0.4519, 0.2433, 0.2176], ["H", 0.7538, 0.7871, 0.263], ["H", 0.7393, 0.925, 0.2729], ["H", 0.8249, 0.1331, 0.2293], ["H", 0.7778, 0.961, 0.8857], ["H", 0.4281, 0.8214, 0.8634], ["H", 0.818, 0.5533, 0.9114], ["H", 0.3201, 0.725, 0.815]]}, "structure_after_r2scan": {"lattice_angstrom": [[11.0, 0.0, 0.0], [-5.5, 9.526, 0.0], [0.0, 0.0, 23.286]], "sites_fractional": [["Mo", 0.069, 0.6509, 0.0566], ["S", 0.735, 0.3163, 0.9898], ["S", 0.7351, 0.3178, 0.1241], ["Mo", 0.2347, 0.9836, 0.0566], ["S", 0.9023, 0.6518, 0.9897], ["S", 0.9019, 0.651, 0.1235], ["Mo", 0.0697, 0.1514, 0.057], ["S", 0.7356, 0.8189, 0.9897], ["S", 0.7352, 0.8175, 0.124], ["Mo", 0.2354, 0.4842, 0.0567], ["S", 0.9023, 0.151, 0.9901], ["S", 0.9027, 0.1517, 0.1238], ["Mo", 0.4017, 0.8177, 0.0568], ["S", 0.0686, 0.4838, 0.9895], ["S", 0.0691, 0.4848, 0.1238], ["Mo", 0.4022, 0.3183, 0.0566], ["S", 0.0688, 0.985, 0.9895], ["S", 0.0688, 0.9842, 0.1239], ["Mo", 0.5689, 0.6513, 0.0565], ["S", 0.2355, 0.3178, 0.9897], ["S", 0.2363, 0.3183, 0.124], ["Mo", 0.7349, 0.9844, 0.0571], ["S", 0.4019, 0.6512, 0.9895], ["S", 0.4022, 0.651, 0.1238], ["Mo", 0.5686, 0.1507, 0.0569], ["S", 0.2354, 0.8176, 0.9895], ["S", 0.235, 0.8173, 0.1239], ["Mo", 0.7349, 0.484, 0.0565], ["S", 0.4018, 0.1507, 0.9895], ["S", 0.4014, 0.1507, 0.1232], ["Mo", 0.9022, 0.8185, 0.0567], ["S", 0.5684, 0.4845, 0.9892], ["S", 0.5692, 0.4853, 0.1234], ["Mo", 0.9021, 0.3181, 0.0569], ["S", 0.5685, 0.9844, 0.9901], ["S", 0.5677, 0.9839, 0.1241], ["O", 0.8268, 0.5483, 0.4595], ["O", 0.5499, 0.2406, 0.6767], ["Ta", 0.3978, 0.5749, 0.4875], ["O", 0.7541, 0.0713, 0.2532], ["Ta", 0.337, 0.9482, 0.3362], ["O", 0.5766, 0.9109, 0.3465], ["O", 0.4115, 0.1907, 0.784], ["Ta", 0.1273, 0.1528, 0.675], ["Hf", 0.8413, 0.9325, 0.4876], ["Hf", 0.19, 0.129, 0.3987], ["O", 0.2857, 0.6431, 0.7655], ["O", 0.7849, 0.5016, 0.6014], ["O", 0.9264, 0.3857, 0.4532], ["O", 0.7415, 0.1254, 0.6481], ["O", 0.5809, 0.8258, 0.6616], ["Hf", 0.1427, 0.4926, 0.5951], ["O", 0.6573, 0.9238, 0.8631], ["O", 0.2682, 0.4365, 0.5419], ["O", 0.3709, 0.607, 0.3483], ["O", 0.0441, 0.4987, 0.355], ["Hf", 0.8332, 0.4379, 0.3809], ["O", 0.6867, 0.4838, 0.7514], ["O", 0.7393, 0.8412, 0.2918], ["O", 0.7107, 0.9516, 0.5494], ["O", 0.9202, 0.0324, 0.6579], ["O", 0.1103, 0.2965, 0.7413], ["Hf", 0.5128, 0.836, 0.5838], ["Hf", 0.5897, 0.7302, 0.3611], ["O", 0.1933, 0.8871, 0.5418], ["Ta", 0.8336, 0.4691, 0.796], ["O", 0.1595, 0.0313, 0.6319], ["O", 0.8966, 0.7804, 0.5152], ["O", 0.94, 0.1648, 0.5009], ["O", 0.3307, 0.5356, 0.6493], ["O", 0.5232, 0.7563, 0.444], ["Ta", 0.2658, 0.4878, 0.7257], ["O", 0.2428, 0.5975, 0.4534], ["O", 0.0231, 0.5137, 0.8017], ["Hf", 0.6502, 0.1261, 0.3075], ["O", 0.8026, 0.0372, 0.7661], ["O", 0.7947, 0.7528, 0.7127], ["O", 0.3841, 0.8208, 0.8513], ["Hf", 0.4347, 0.453, 0.6022], ["O", 0.8973, 0.204, 0.8539], ["Hf", 0.7557, 0.9028, 0.703], ["O", 0.3604, 0.2744, 0.352], ["O", 0.5081, 0.0862, 0.3835], ["Ta", 0.7861, 0.5924, 0.6717], ["O", 0.4084, 0.4739, 0.7596], ["O", 0.7556, 0.2788, 0.7809], ["O", 0.8899, 0.6393, 0.3568], ["Ta", 0.2267, 0.6365, 0.3687], ["O", 0.1953, 0.9883, 0.3443], ["O", 0.096, 0.0589, 0.75], ["O", 0.6233, 0.3841, 0.395], ["O", 0.2178, 0.8786, 0.7573], ["Hf", 0.4861, 0.3487, 0.7315], ["O", 0.0942, 0.7467, 0.4423], ["O", 0.7516, 0.7647, 0.4185], ["Ta", 0.7135, 0.1028, 0.8224], ["O", 0.9789, 0.0143, 0.5563], ["O", 0.9119, 0.5538, 0.7139], ["O", 0.9313, 0.3443, 0.5752], ["O", 0.3087, 0.6869, 0.5624], ["O", 0.5852, 0.5155, 0.6604], ["Hf", 0.5067, 0.3058, 0.4694], ["O", 0.2431, 0.7626, 0.3075], ["O", 0.0916, 0.2742, 0.624], ["Ta", 0.0374, 0.8831, 0.5764], ["Ta", 0.2264, 0.7585, 0.5002], ["O", 0.4462, 0.9577, 0.6265], ["Ta", 0.5365, 0.3807, 0.319], ["O", 0.542, 0.0161, 0.756], ["O", 0.3143, 0.147, 0.4603], ["Hf", 0.3909, 0.0169, 0.8166], ["O", 0.324, 0.295, 0.6695], ["O", 0.0064, 0.9569, 0.4307], ["O", 0.2112, 0.9629, 0.8609], ["O", 0.5913, 0.5692, 0.319], ["Ta", 0.0716, 0.904, 0.8065], ["O", 0.6608, 0.2734, 0.4994], ["O", 0.4374, 0.9038, 0.508], ["Ta", 0.5695, 0.0858, 0.6782], ["Hf", 0.1164, 0.6639, 0.7432], ["O", 0.4798, 0.326, 0.242], ["Hf", 0.8929, 0.1451, 0.5885], ["O", 0.4532, 0.047, 0.2746], ["O", 0.9635, 0.9749, 0.8419], ["O", 0.9641, 0.7116, 0.803], ["O", 0.952, 0.7531, 0.6335], ["O", 0.1801, 0.2595, 0.8551], ["O", 0.0891, 0.2424, 0.3955], ["O", 0.808, 0.2309, 0.3656], ["O", 0.7733, 0.4742, 0.8706], ["O", 0.4528, 0.4695, 0.448], ["Hf", 0.5482, 0.9566, 0.4338], ["O", 0.524, 0.6486, 0.5537], ["Ta", 0.9257, 0.2251, 0.4264], ["O", 0.4901, 0.3628, 0.547], ["Ta", 0.0312, 0.1681, 0.8138], ["O", 0.3319, 0.8334, 0.4077], ["Ta", 0.9151, 0.7343, 0.4259], ["Hf", 0.8387, 0.4372, 0.5309], ["O", 0.7608, 0.0269, 0.4318], ["O", 0.0653, 0.5978, 0.54], ["O", 0.5652, 0.1029, 0.8636], ["O", 0.1257, 0.5503, 0.6755], ["O", 0.6928, 0.3318, 0.3041], ["H", 0.4599, 0.243, 0.2205], ["H", 0.7659, 0.7908, 0.2655], ["H", 0.7481, 0.9282, 0.2732], ["H", 0.816, 0.1144, 0.2208], ["H", 0.7164, 0.8822, 0.8614], ["H", 0.479, 0.8416, 0.8634], ["H", 0.8085, 0.5453, 0.9002], ["H", 0.3493, 0.739, 0.8257]]}, "definitions": "The barrier for holes is the channel's valence edge less the insulator's, and that for electrons is the insulator's conduction edge less the channel's. By our own rule, the glass's valence edge passes over one filled level for every 20 anions, which in oxides usually puts it 0.2 to 0.7 eV under the highest, and with nitrogen can put it further. Its conduction edge passes over up to as many empty levels that are spread over fewer than ten atoms.", "run_times": ["r²SCAN and HSE06 on the channel in our DFT code, 2 runs (3 to 12 atoms): 8 to 30 s each on 16 vCPUs (AMD EPYC, Intel Xeon).", "melt, quench and vibrations of the glass with PET-MAD, 6 runs (104 atoms): 1,534 to 1,599 s each on 4 vCPUs (AMD EPYC).", "r²SCAN relaxation of the glass in our DFT code, 6 runs (104 atoms): 231 to 659 s each on 16 vCPUs (AMD EPYC, Intel Xeon).", "levels of the glass in our DFT code, once with HSE06 and twice with dielectric-dependent PBE0, 6 runs (104 atoms): 315 to 992 s each on 16 vCPUs (AMD EPYC, Intel Xeon).", "melt and quench of the film with PET-MAD, 16 runs (116 atoms): 1,601 to 2,113 s each on 4 vCPUs (AMD EPYC).", "relaxation of the sheet on the film with PET-MAD and D3, 16 runs (152 atoms): 332 to 629 s each on 4 vCPUs (AMD EPYC).", "r²SCAN+rVV10 relaxation of the stack in our DFT code, 16 runs (152 atoms): 73 to 117 s each on 16 vCPUs (AMD EPYC)."]}